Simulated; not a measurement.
{"formula": "MoSeS", "space_group": "R3m", "property": "self-trapping of a carrier as a small polaron", "of": {"carrier": "electron"}, "method": {"name": "r²SCAN+rVV10 supercell at one k-point, searched from several distortions in PBEsol, with the carrier's self-interaction avoided by taking its energy from an orbital of the distorted, neutral cell and its forces from a run with a twentieth of it", "program": "VASP 6.6.1, with our DFT code for the permittivities", "known_error": "In 34 cases in oxides and halides, of which only three were free holes, it agreed with measurement on whether a carrier traps itself."}, "notes": ["A starting distortion around a single atom was calculated for Mo, and for no other element."], "caution": "The crystal's structure or ground state is in some doubt; see the notes after the results.", "values": {"trapping_energy_eV": 0.0}, "structure": {"cell": {"a": 3.24, "c": 19.014}, "sites": [["Mo", "3a", 0, 0, 0], ["Se", "3a", 0, 0, 0.4223], ["S", "3a", 0, 0, 0.2534]], "relaxed_in": "r²SCAN+rVV10", "starting_structure": "a calculated one from the Open Quantum Materials Database"}, "ground_state": {"method": "r²SCAN+rVV10", "program": "our DFT code", "energy_above_hull_meV_per_atom": 7, "magnetic_order": "none"}, "notes_on_the_results": {"notes": ["The supercell has 48 atoms, and its images lie 9.8 Å apart. In that cell, at one mean-value k-point, away from Γ, VASP relaxed two starting distortions with PBEsol, in which none bound the electron, and then the likeliest of them with r²SCAN+rVV10. In r²SCAN+rVV10, at that k-point, the undistorted cell's lowest empty orbital is 78% on Mo, 16% on Se and 6% on S, counting only what lies within spheres about the atoms, which would miss much of it if it is s-like.", "No self-trapped electron was found. From the likeliest starting structure it spread too far to count as localised in both functionals, even when the forces that it exerts on the atoms were artificially increased. So the trapping energy is given as 0. A large polaron, wider than the cell, isn't ruled out.", "The remaining notes are on the crystal's structure and ground state.", "At its size, the gap in r²SCAN+rVV10 is typically 20 to 40% too narrow, by our tests, and can be under half the real one."]}, "run_times": {"this_property": ["Our DFT code, r²SCAN single point, 2 runs (3 atoms): 4 s (196 k-points) and 4 s (722 k-points) on 4 vCPUs (AMD EPYC).", "Our DFT code, r²SCAN single point with band energies, 2 runs (3 atoms, 196 k-points): 3 s (bands at 37 k-points) and 5 s (bands at 151 k-points) on 4 vCPUs (AMD EPYC).", "Our DFT code, r²SCAN DFPT Γ-point phonons, permittivity and Born charges with their ground state (3 atoms, 338 k-points, further k-points of its own for the field's response): 37 s on 4 vCPUs (AMD EPYC)."]}}